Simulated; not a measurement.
{"material": "amorphous SiO₂/largely crystalline HfO₂ with an oxide layer of 75% V and 25% W", "family": "dipole layers between amorphous silica and largely crystalline hafnia", "design": {"dopant": "W", "codopant": "V", "share": 75}, "added_cations_1e14_per_cm2": {"V": 5.44, "W": 1.81}, "method": "Learned potentials made this structure. NEP89 quenched the two films, and PET-MAD relaxed them, and then, with every mass set to 25 u, melted the middle of the stack at 5000 K, held it at 3200 K for 4.5 ps, cooled it to 1400 K in 9 ps and then to 100 K, and relaxed it. r²SCAN at 500 eV (PAW, Γ point, dipole correction) then relaxed it for up to 12 steps, towards 0.12 eV/Å. Atoms tagged 0 stayed where the potentials put them, and those tagged 2 moved as one body. The undoped stacks' and crystalline oxides' values were calculated beforehand in the DFT code, with the same PAW files. A threshold shift is the vacuum step of a blank, which is the same stack with a layer of HfO₂, less this stack's.", "check_against_measurements": "This method missed its check: for six elements, differences between mean shifts were 0.32 V off, where 0.25 was allowed and predicting no change gives 0.44. That supports a large change's direction, and not its size. The other quantities are unchecked. No measured shift was compared for V. No measured shift was compared for W.", "limits": "There is no silicon channel, gate metal or fixed charge, and the layer was put at the interface by hand. The potentials have no explicit long-range electrostatics. PET-MAD's energies favour large dipoles more than r²SCAN's do, so it probably exaggerates differences between layers. The slab's free faces can set its gap. The melt's height is fixed by an assumed volume for each oxide, which the added thickness mostly repeats.", "note": "This is one small glass. Its step scatters from glass to glass by 0.6 to 1.2 V, depending on the layer, so only the mean of many is a prediction. A state's shares are as the DFT code divides it among the atoms, and another division would give other shares.", "zero_of_the_shifts": "The blank only adds HfO₂ to HfO₂, which should shift nothing, yet its vacuum step lies 0.26 ± 0.05 V from that of the stack with no layer, for an unknown cause. So the zero of these shifts is unsure by about that much, and those from the blank were mostly more negative than the measured ones. This layer's mean shift is negative from the blank and positive from the stack with no layer, so the calculation doesn't show which way it moves a threshold.", "threshold_shift_of_all_cells_V": {"mean": -0.19, "standard_error": 0.072, "cells": 119, "mean_from_the_stack_with_no_layer": 0.081}, "r2SCAN": {"vacuum_step_hafnia_less_silica_eV": -1.935, "slab_gap_eV": 1.827, "highest_filled_state_shares": {"Si": 0.04, "O": 0.96, "Hf": 0.0, "W": 0.0, "V": 0.0}, "lowest_empty_state_shares": {"Si": 0.0, "O": 0.27, "Hf": 0.01, "W": 0.03, "V": 0.68}, "threshold_shift_V": -0.086, "largest_force_left_eV_per_angstrom": 0.088, "dopants": {"V": {"effective_coordination_number": 3.78, "oxygen_bond_angstrom": 1.72, "share_of_its_oxygens_on_Si": 0.1, "share_of_its_oxygens_on_Hf": 0.52}, "W": {"effective_coordination_number": 4.83, "oxygen_bond_angstrom": 1.863, "share_of_its_oxygens_on_Si": 0.18, "share_of_its_oxygens_on_Hf": 0.55}}, "Si_O_Si_bridges": 46, "oxygens_on_one_Si": 4, "O_O_bonds": 0}, "structure_from_the_learned_potentials": {"cell_angstrom": [10.5, 10.5, 30.0], "elements": "Si O O Si O O Si O O O O O O O O O O O Si Si O Si O O O O Si Si O O Si O O Si Si O Si O Si Si O O O O Si Si O O O O O O O Si Si O O O Si Si Si O O Si O O O Si O O O Si O Hf Hf O Hf O O O Hf O O Hf O O O O O O Hf Hf Hf O O O O Hf O Hf Hf O O Hf Hf O O Hf O Hf Hf O Hf O Hf O Hf O O O O O Hf O O Hf O O O Hf O O O O O O O O O O O Hf O Hf O O W O O V V O W V V O O V O O V O O O O O O O O O O O O", "tags": "11011001011100100110111101100100010001010000011110010010001101101000101011122212211221222112121122221112122112222112111122112212112121122122111211111111111111111111111111111", "positions_angstrom": [[3.93, 9.913, 11.454], [3.681, 6.472, 9.818], [6.627, 9.704, 5.325], [9.481, 0.288, 10.601], [6.707, 6.234, 12.065], [6.718, 4.893, 7.519], [4.509, 2.993, 8.232], [5.89, 2.925, 9.086], [7.6, 8.615, 7.617], [1.479, 2.235, 13.46], [3.008, 5.636, 19.165], [0.221, 9.662, 10.547], [5.556, 5.339, 5.182], [1.045, 4.351, 5.842], [4.043, 10.015, 9.858], [8.348, 3.036, 8.182], [1.243, 9.675, 5.456], [7.543, 4.704, 10.091], [0.159, 5.96, 10.746], [0.204, 8.68, 6.232], [3.559, 8.343, 11.768], [6.793, 9.881, 11.679], [2.761, 0.346, 12.056], [10.409, 7.063, 9.574], [4.457, 6.346, 7.301], [8.117, 0.323, 11.596], [2.73, 7.389, 10.742], [7.862, 9.688, 6.402], [9.864, 2.401, 6.145], [0.216, 4.419, 10.252], [4.021, 10.445, 8.341], [7.293, 3.114, 5.734], [2.915, 6.08, 5.208], [0.506, 2.904, 9.739], [3.371, 5.82, 8.364], [4.822, 3.277, 6.652], [7.117, 3.914, 8.762], [8.739, 9.938, 9.355], [1.555, 5.878, 6.098], [7.834, 6.07, 10.896], [3.652, 4.265, 8.781], [3.831, 10.454, 5.221], [1.917, 5.953, 7.679], [3.85, 1.557, 8.431], [6.113, 4.17, 6.18], [1.62, 1.453, 12.016], [6.468, 9.286, 10.197], [9.292, 6.037, 11.632], [5.322, 10.44, 12.119], [1.891, 1.73, 6.074], [5.171, 9.845, 7.36], [1.738, 2.362, 10.692], [8.015, 0.734, 6.89], [0.844, 2.901, 6.578], [6.559, 7.278, 13.278], [9.223, 9.119, 5.724], [2.683, 10.059, 7.506], [0.941, 3.118, 8.192], [0.528, 8.562, 9.376], [7.655, 8.758, 9.219], [2.395, 0.167, 6.019], [1.567, 6.458, 11.451], [7.105, 8.709, 12.782], [8.362, 2.306, 6.711], [2.098, 8.347, 9.615], [4.749, 7.971, 5.302], [0.517, 7.113, 5.84], [4.431, 6.442, 5.687], [7.817, 7.258, 9.81], [0.293, 8.938, 7.839], [9.869, 1.744, 9.907], [5.069, 9.499, 5.761], [2.506, 7.366, 20.984], [5.886, 2.032, 17.232], [4.0, 0.192, 19.378], [3.781, 9.154, 22.999], [4.899, 7.405, 23.288], [6.264, 0.402, 24.76], [0.55, 9.147, 15.144], [3.78, 5.659, 23.0], [4.896, 0.404, 23.285], [2.453, 3.877, 20.928], [3.095, 2.122, 19.302], [7.562, 9.148, 24.389], [3.781, 2.156, 22.998], [5.597, 5.771, 19.514], [9.032, 5.651, 23.0], [6.308, 2.148, 22.802], [8.706, 0.398, 24.81], [0.162, 9.338, 19.18], [9.15, 0.355, 19.342], [2.314, 9.152, 24.392], [1.431, 5.62, 20.678], [3.457, 3.906, 24.812], [4.623, 0.663, 17.532], [4.627, 3.829, 17.343], [8.706, 3.897, 24.809], [4.896, 3.907, 23.286], [8.711, 7.4, 24.816], [7.559, 2.148, 24.386], [6.65, 9.147, 20.692], [10.452, 7.398, 20.965], [2.491, 0.341, 20.923], [2.311, 2.155, 24.388], [4.098, 3.897, 19.582], [1.015, 3.905, 24.762], [9.033, 9.148, 22.999], [1.386, 9.135, 20.72], [0.095, 5.511, 19.137], [10.15, 7.4, 23.291], [10.146, 3.9, 23.286], [1.062, 9.143, 22.808], [7.561, 5.649, 24.389], [10.438, 0.483, 21.107], [8.014, 0.291, 15.982], [3.463, 7.407, 24.818], [1.451, 2.062, 20.677], [8.198, 8.947, 19.314], [10.438, 3.891, 21.031], [8.663, 2.392, 19.936], [6.31, 9.146, 22.804], [6.269, 7.4, 24.762], [6.804, 2.235, 20.819], [5.23, 0.435, 21.029], [6.265, 3.903, 24.76], [2.311, 5.655, 24.392], [5.342, 8.99, 19.199], [1.058, 2.148, 22.804], [5.814, 2.635, 19.173], [9.599, 7.494, 18.997], [6.309, 5.65, 22.804], [2.833, 9.024, 19.138], [1.059, 5.649, 22.806], [1.794, 0.351, 16.92], [9.711, 10.293, 17.097], [3.457, 0.406, 24.81], [9.03, 2.147, 22.996], [5.152, 7.429, 21.246], [1.02, 7.399, 24.767], [1.015, 0.404, 24.761], [0.391, 1.788, 18.768], [4.024, 7.38, 19.599], [8.231, 7.09, 17.24], [10.147, 0.399, 23.286], [7.427, 6.778, 14.598], [0.336, 7.676, 17.312], [10.118, 1.847, 13.878], [8.912, 3.845, 17.899], [5.134, 3.778, 21.261], [0.625, 9.251, 16.715], [0.987, 1.797, 17.121], [1.988, 3.194, 16.872], [9.101, 4.263, 19.554], [4.128, 7.042, 15.399], [7.054, 7.436, 16.18], [3.127, 8.2, 15.816], [3.268, 5.504, 15.404], [6.723, 5.9, 20.849], [5.037, 7.352, 13.91], [9.014, 0.454, 14.236], [3.441, 3.864, 16.08], [7.554, 7.317, 21.248], [6.967, 9.106, 15.936], [7.713, 0.368, 20.833], [0.038, 0.907, 12.155], [7.596, 0.968, 17.881], [9.183, 3.16, 13.373], [6.78, 1.696, 15.511], [5.387, 6.939, 16.668], [7.602, 4.247, 20.949], [10.396, 2.096, 15.754], [4.003, 2.849, 15.011], [8.181, 5.922, 19.493]]}, "structure_after_r2SCAN": {"cell_angstrom": [10.5, 10.5, 30.0], "elements": "Si O O Si O O Si O O O O O O O O O O O Si Si O Si O O O O Si Si O O Si O O Si Si O Si O Si Si O O O O Si Si O O O O O O O Si Si O O O Si Si Si O O Si O O O Si O O O Si O Hf Hf O Hf O O O Hf O O Hf O O O O O O Hf Hf Hf O O O O Hf O Hf Hf O O Hf Hf O O Hf O Hf Hf O Hf O Hf O Hf O O O O O Hf O O Hf O O O Hf O O O O O O O O O O O Hf O Hf O O W O O V V O W V V O O V O O V O O O O O O O O O O O O", "tags": "11011001011100100110111101100100010001010000011110010010001101101000101011122212211221222112121122221112122112222112111122112212112121122122111211111111111111111111111111111", "positions_angstrom": [[4.016, 9.899, 11.455], [3.688, 6.486, 9.806], [6.627, 9.704, 5.325], [9.499, 0.305, 10.577], [6.797, 6.267, 12.067], [6.718, 4.893, 7.519], [4.509, 2.993, 8.232], [5.884, 2.939, 9.097], [7.6, 8.615, 7.617], [1.63, 2.263, 13.425], [3.282, 5.73, 19.209], [0.198, 9.649, 10.536], [5.556, 5.339, 5.182], [1.045, 4.351, 5.842], [4.122, 10.014, 9.858], [8.348, 3.036, 8.182], [1.243, 9.675, 5.456], [7.566, 4.719, 10.079], [0.226, 5.958, 10.752], [0.204, 8.68, 6.232], [3.643, 8.33, 11.772], [6.875, 9.885, 11.702], [2.84, 0.328, 12.045], [10.489, 7.038, 9.56], [4.457, 6.346, 7.301], [8.182, 0.35, 11.614], [2.773, 7.407, 10.753], [7.862, 9.688, 6.402], [9.864, 2.401, 6.145], [0.303, 4.412, 10.286], [4.021, 10.445, 8.341], [7.293, 3.114, 5.734], [2.915, 6.08, 5.208], [0.564, 2.905, 9.745], [3.371, 5.82, 8.364], [4.822, 3.277, 6.652], [7.117, 3.914, 8.762], [8.725, 10.005, 9.326], [1.555, 5.878, 6.098], [7.899, 6.081, 10.874], [3.652, 4.265, 8.781], [3.831, 10.454, 5.221], [1.917, 5.953, 7.679], [3.85, 1.557, 8.431], [6.113, 4.17, 6.18], [1.719, 1.452, 11.99], [6.527, 9.254, 10.244], [9.35, 6.03, 11.619], [5.399, 10.418, 12.147], [1.891, 1.73, 6.074], [5.171, 9.845, 7.36], [1.818, 2.34, 10.652], [8.015, 0.734, 6.89], [0.844, 2.901, 6.578], [6.746, 7.299, 13.296], [9.223, 9.119, 5.724], [2.683, 10.059, 7.506], [0.941, 3.118, 8.192], [0.563, 8.555, 9.37], [7.691, 8.773, 9.216], [2.395, 0.167, 6.019], [1.612, 6.482, 11.471], [7.259, 8.739, 12.805], [8.362, 2.306, 6.711], [2.132, 8.393, 9.652], [4.749, 7.971, 5.302], [0.517, 7.113, 5.84], [4.431, 6.442, 5.687], [7.913, 7.276, 9.797], [0.293, 8.938, 7.839], [9.907, 1.771, 9.935], [5.069, 9.499, 5.761], [2.804, 7.46, 21.038], [6.186, 2.131, 17.266], [4.282, 0.284, 19.417], [4.087, 9.247, 23.042], [5.204, 7.498, 23.331], [6.57, 0.495, 24.803], [0.927, 9.22, 15.213], [4.086, 5.752, 23.043], [5.202, 0.497, 23.328], [2.759, 3.98, 20.988], [3.379, 2.228, 19.352], [7.868, 9.241, 24.432], [4.087, 2.249, 23.041], [5.872, 5.859, 19.577], [9.338, 5.744, 23.043], [6.614, 2.241, 22.845], [9.012, 0.491, 24.854], [0.43, 9.425, 19.226], [9.428, 0.442, 19.389], [2.619, 9.245, 24.436], [1.721, 5.71, 20.716], [3.763, 3.999, 24.855], [4.927, 0.773, 17.58], [4.899, 3.907, 17.366], [9.012, 3.99, 24.853], [5.202, 4.0, 23.329], [9.017, 7.493, 24.86], [7.864, 2.24, 24.429], [6.935, 9.241, 20.728], [10.756, 7.48, 20.991], [2.787, 0.436, 20.961], [2.617, 2.248, 24.431], [4.388, 3.994, 19.63], [1.321, 3.998, 24.805], [9.339, 9.241, 23.042], [1.672, 9.236, 20.758], [0.364, 5.578, 19.177], [10.456, 7.493, 23.334], [10.452, 3.992, 23.33], [1.368, 9.236, 22.852], [7.867, 5.742, 24.432], [10.744, 0.576, 21.149], [8.266, 0.284, 16.064], [3.768, 7.5, 24.862], [1.752, 2.162, 20.724], [8.47, 9.013, 19.349], [10.741, 3.971, 21.064], [8.947, 2.487, 19.99], [6.615, 9.239, 22.848], [6.575, 7.493, 24.805], [7.08, 2.324, 20.861], [5.53, 0.544, 21.058], [6.571, 3.996, 24.803], [2.616, 5.748, 24.435], [5.609, 9.087, 19.25], [1.364, 2.241, 22.847], [6.117, 2.75, 19.201], [9.884, 7.571, 19.032], [6.615, 5.743, 22.847], [3.102, 9.12, 19.178], [1.365, 5.742, 22.849], [2.112, 0.431, 17.007], [10.026, 10.381, 17.121], [3.763, 0.499, 24.853], [9.336, 2.24, 23.039], [5.464, 7.523, 21.281], [1.325, 7.492, 24.81], [1.321, 0.497, 24.804], [0.664, 1.882, 18.805], [4.295, 7.474, 19.65], [8.559, 7.097, 17.224], [10.453, 0.492, 23.33], [7.687, 6.806, 14.57], [0.63, 7.754, 17.372], [10.305, 1.838, 13.918], [9.129, 3.958, 17.944], [5.433, 3.854, 21.3], [0.949, 9.333, 16.783], [1.253, 1.851, 17.158], [2.264, 3.23, 16.927], [9.368, 4.347, 19.6], [4.401, 7.038, 15.48], [7.358, 7.425, 16.182], [3.45, 8.215, 15.965], [3.529, 5.511, 15.419], [7.011, 6.008, 20.901], [5.246, 7.39, 13.973], [9.295, 0.394, 14.326], [3.717, 3.883, 16.108], [7.855, 7.414, 21.31], [7.213, 9.097, 15.985], [8.013, 0.453, 20.88], [0.142, 0.928, 12.171], [7.878, 1.014, 17.945], [9.289, 3.122, 13.501], [7.104, 1.727, 15.57], [5.717, 6.87, 16.676], [7.905, 4.34, 21.005], [10.679, 2.131, 15.792], [4.298, 2.837, 15.078], [8.449, 6.016, 19.537]]}, "run_times": ["melt and quench of 2 cells with the learned potential PET-MAD, 64 runs (173 atoms): 3,516 to 6,441 s each on 4 vCPUs (AMD EPYC).", "r²SCAN relaxation, 128 runs (173 atoms): 107 to 1,546 s each on 16 vCPUs (AMD EPYC, Intel Xeon).", "HSE06 single point, 4 runs (173 atoms): 647 to 3,188 s each on 16 vCPUs (AMD EPYC, Intel Xeon)."]}